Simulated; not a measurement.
{"formula": "CaZrO3", "space_group": "Pm-3m", "property": "relaxed structure and ground state", "method": {"name": "LAK", "program": "VASP 6.6.1", "in_general": "The crystal is relaxed with density functional theory in VASP, a plane-wave PAW code, using LAK, a meta-GGA functional, with spin. DFT starts from a learned potential's guess (PET-MAD or PET-OMat) where that lies near the starting structure, and from the starting structure too where the guess goes far. A few collinear magnetic orders are tried wherever a moment survives, and the relaxation keeps the starting symmetry unless such an order lowers it. All this is at 0 K, for perfectly ordered crystals, without zero-point energy, spin–orbit coupling, a Hubbard U or long-range dispersion forces. VASP gives the energies, forces and stresses, and our own optimiser moves the atoms and the cell, with the stress corrected for the finite cutoff."}, "values": {"volume_Å3_per_atom": 14.17, "density_g_per_cm3": 4.2, "formation_energy_eV_per_atom": -3.395, "band_gap_eV": 3.99, "least_direct_gap_eV": 4.38, "magnetic_order": "none"}, "structure": {"cell": {"a": 4.138}, "sites": [["Ca", "1a", 0, 0, 0], ["Zr", "1b", 0.5, 0.5, 0.5], ["O", "3c", 0, 0.5, 0.5]], "relaxed_in": "LAK", "starting_structure": "a calculated one from the Materials Project", "before_relaxation": {"space_group": "Pm-3m", "cell": {"a": 4.137}, "sites": [["Ca", "1a", 0, 0, 0], ["Zr", "1b", 0.5, 0.5, 0.5], ["O", "3c", 0, 0.5, 0.5]]}}, "notes_on_the_results": {"notes": ["Relaxed CaZrO₃: space group Pm-3m, 5 atoms in the primitive cell, 14.17 Å³ per atom, 4.20 g/cm³", "Neighbours: Ca has 12 O at 2.93 Å [CaO₁₂ cuboctahedron]. Zr has 6 O at 2.07 Å [ZrO₆ octahedron]. O has 2 Zr at 2.07 Å (180° apart) and 4 Ca at 2.93 Å. The shortest Ca–Zr distance is 3.58 Å.", "Formation energy: −3.395 eV per atom, from fcc Ca (space group Fm-3m), hcp Zr (space group P6_3/mmc) and O₂ molecules.", "Magnetism: no moments survive from a start with parallel spins.", "Band gap (LAK): 3.99 eV, indirect, from R to Γ. The least direct gap is 4.38 eV, at Γ."], "on_the_method": {"caveats": ["At room temperature the crystal is orthorhombic, so a measurement may be of that form and not of this one."]}}, "run_times": {"this_calculation": ["The learned potential PET-MAD, first guess at the structure, which DFT may not use (5 atoms): 21 s on 4 vCPUs (AMD EPYC).", "VASP, LAK single point, 2 runs (5 atoms): 28 s (5×5×5 k-mesh, spin-polarised, light settings) and 28 s (7×7×7 k-mesh) on 4 vCPUs (AMD EPYC).", "The learned potential PET-OMat, finite-difference Hessian to precondition DFT's relaxation (5 atoms): 16 s on 4 vCPUs (AMD EPYC).", "VASP, LAK relaxation (5 atoms, 5×5×5 k-mesh, 3 steps): 47 s on 4 vCPUs (AMD EPYC).", "VASP, LAK single point with band energies (5 atoms, 128 k-points, bands at 53 k-points): 62 s on 4 vCPUs (AMD EPYC).", "Together these used 13 vCPU-minutes."]}}